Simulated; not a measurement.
{"formula": "PuFeH5", "space_group": "Immm", "property": "magnetic ground state among collinear orders", "method": {"name": "r²SCAN", "program": "dft", "known_error": "On compounds of Ce, Yb and the actinides in our tests, it told rightly whether a magnet has a net moment or is an antiferromagnet in 29 of 41, and gave moments to 30 of 43 that have no magnetic order."}, "notes": ["The moments are spins alone, and a site's is that within a sphere whose radius is about 0.4 of its atom's shortest bond.", "The values with spin–orbit coupling rest on a further run, with no atom moved and the spins started along c. All the others leave it out. A small change in an actinide's spin doesn't show that the coupling matters little.", "The polarisation is averaged over about 0.1 eV.", "Moments that are too large can reverse the polarisation's sign, as they do in iron.", "A partly filled 5f shell has several states in r²SCAN, and a calculation can end in one that is up to 0.1 eV per atom above the lowest, with another gap and another ranking of the magnetic orders. In our tests, r²SCAN's volumes for metals with moments on plutonium ran from 6% too small to 10% too large.", "The moments on plutonium are the spins alone, without the orbital moment, which opposes the spin and is usually as large or larger. The real moments on plutonium, and their order, may be quite different, and in many such metals they vanish. With five 5f electrons plutonium's real moment is about 1 μB at most, and with six it is zero, so a larger spin here doesn't mean a larger real moment.", "In our tests r²SCAN made most magnetic metals' net moments too large, a few by over half. A weak moment can be several times too large, and even a large one may not be real.", "r²SCAN puts the magnetic metals Cr, Fe and Co too low in energy beside many of their compounds, so this crystal's energy above the hull may be too high."], "caution": "Some of these results are doubtful; see the notes after them.", "structure": {"cell": {"a": 3.598, "b": 4.681, "c": 6.624}, "sites": [["Pu", "2a", 0, 0, 0], ["Fe", "2c", 0.5, 0.5, 0], ["H", "2d", 0.5, 0, 0.5], ["H", "8l", 0, 0.2463, 0.3375]], "relaxed_in": "r²SCAN", "starting_structure": "a calculated one from the Alexandria database"}, "values": {"magnetic_order": "ferrimagnetic", "kind_of_order_is_decided_in_this_method": false, "net_moment_μB_per_formula_unit": 4.38, "magnetisation_T": 0.91, "site_moments_μB": {"Pu": 4.27, "Fe": -0.42}, "spin_polarisation_at_fermi_level_percent": 82, "with_spin_orbit": {"sizes_of_spin_moments_μB": {"Pu": 4.05, "Fe": 0.35}, "net_spin_moment_μB_per_formula_unit": 4.23}, "without_it_on_the_same_k_points": {"sizes_of_spin_moments_μB": {"Pu": 4.27, "Fe": 0.41}, "net_spin_moment_μB_per_formula_unit": 4.4}, "list_of_orders": [{"order": "parallel spins on Pu with Fe opposed", "energy_meV_per_magnetic_atom": 0}, {"order": "spins opposed in none of the Pu–Pu pairs at 3.60 Å, all at 4.44 Å and none at 4.68 Å", "energy_meV_per_magnetic_atom": 4.8}, {"order": "spins opposed in none of the Pu–Pu pairs at 3.60 Å, half at 4.44 Å and none at 4.68 Å", "energy_meV_per_magnetic_atom": 25}, {"order": "spins opposed in none of the Pu–Pu pairs at 3.60 Å, half at 4.44 Å and all at 4.68 Å", "energy_meV_per_magnetic_atom": 34}, {"order": "spins opposed in all of the Pu–Pu pairs at 3.60 Å, half at 4.44 Å and all at 4.68 Å", "energy_meV_per_magnetic_atom": 106}]}, "ground_state": {"method": "r²SCAN", "program": "dft", "energy_above_hull_meV_per_atom": 65}, "notes_on_the_results": {"notes": ["By their coarse meshes of k-points, the list's energies can be several meV off.", "The magnetic order is undecided, since the lowest states are too close to rank with confidence. One of them has opposed spins and no net moment, and the values are for another.", "No state is clearly lower than this one, of those found from 15 collinear starts. The list's distances and energies, per Pu, are from rougher runs with fewer k-points, on the structure relaxed from parallel spins. With the two compared states relaxed and with the full k-points, the best other state whose large spins aren't parallel lies 2.1 meV per Pu higher. The list leaves out further states, from +27 up.", "It isn't a half-metal: the majority spin has a gap of 0.17 eV, but the Fermi level lies 0.12 eV below it. DFT can miss strong correlation in the 5f bands of plutonium, so the real states at the Fermi level may be quite different."]}}